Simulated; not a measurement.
{"formula": "C7H15NO5", "space_group": "P2_1", "property": "relaxed structure and formation energy", "method": {"name": "r²SCAN+rVV10", "program": "dft", "known_error": "On molecular and organic crystals with hydrogen in our tests, none with a Hubbard U, it put 14 formation energies 0.1 eV per atom below their measured enthalpies, and made volumes 5% too small, on average. Its competing phases and elements may have used any of our builds. Put on one zero, their energies agreed within 0.13 meV per atom in nine of ten, but about one magnetic run in fifty ended in another state."}, "notes": ["The hull is built from a list of measured and predicted phases of these elements, in the same method. Most of those were relaxed by a learned potential and then loosely by DFT, which in a few left the potential's cell as it was.", "The formation energy leaves out zero-point energy, which matters with so much hydrogen, and in our tests those of compounds rich in N–H bonds lay 0.06 to 0.19 eV per atom below their measured enthalpies.", "The cohesive energy is relative to free atoms, and not to free molecules.", "An organic compound can lie far above the hull and still keep, since its bonds change only over high barriers.", "The groups are judged by their atoms' distances, and leave out bonds to metals.", "A label such as C1 counts that element's sites, in the structure's order.", "The formation energy is relative to graphite, H₂ molecules, O₂ molecules and N₂ molecules.", "Our list of phases has no other structure of this formula, so none was compared.", "In a crystal of molecules, the gap in r²SCAN+rVV10 was typically 35 to 45% narrower than by G₀W₀ in our tests."], "structure": {"cell": {"a": 5.089, "b": 7.163, "c": 11.08, "beta": 91.62}, "sites": [["C", "2a", 0.0045, 0, 0.1257], ["C", "2a", 0.0944, 0.7986, 0.143], ["C", "2a", 0.1523, 0.7611, 0.2762], ["C", "2a", 0.2055, 0.1375, 0.1754], ["C", "2a", 0.2452, 0.8756, 0.547], ["C", "2a", 0.3647, 0.8961, 0.3232], ["C", "2a", 0.4549, 0.8608, 0.4528], ["H", "2a", 0.0285, 0.2842, 0.6738], ["H", "2a", 0.034, 0.5282, 0.9699], ["H", "2a", 0.0625, 0.2034, 0.8871], ["H", "2a", 0.1342, 0.524, 0.3586], ["H", "2a", 0.1154, 0.1176, 0.3584], ["H", "2a", 0.1819, 0.5197, 0.8291], ["H", "2a", 0.1359, 0.2814, 0.1727], ["H", "2a", 0.3157, 0.905, 0.7908], ["H", "2a", 0.3261, 0.82, 0.0016], ["H", "2a", 0.3881, 0.1296, 0.1264], ["H", "2a", 0.388, 0.4589, 0.5218], ["H", "2a", 0.4313, 0.1809, 0.3331], ["H", "2a", 0.4746, 0.0417, 0.8752], ["H", "2a", 0.4535, 0.2234, 0.5439], ["H", "2a", 0.4662, 0.3792, 0.7345], ["O", "2a", 0.0562, 0.9847, 0.5255], ["O", "2a", 0.2414, 0.5762, 0.2933], ["O", "2a", 0.2753, 0.7819, 0.6436], ["O", "2a", 0.3309, 0.7592, 0.0816], ["O", "2a", 0.3365, 0.9471, 0.8742], ["N", "2a", 0.2738, 0.0938, 0.3046]], "relaxed_in": "r²SCAN+rVV10", "before_relaxation": {"source": "a measured one from the Crystallography Open Database", "space_group": "P2_1", "cell": {"a": 5.17, "b": 7.333, "c": 11.179, "beta": 90.26}, "sites": [["C", "2a", 0.0134, 0, 0.1326], ["C", "2a", 0.0941, 0.8013, 0.1458], ["C", "2a", 0.1508, 0.7595, 0.2764], ["C", "2a", 0.2145, 0.1302, 0.182], ["C", "2a", 0.245, 0.8626, 0.5465], ["C", "2a", 0.3654, 0.8868, 0.3232], ["C", "2a", 0.4522, 0.847, 0.4504], ["H", "2a", 0.0091, 0.2813, 0.677], ["H", "2a", 0.0144, 0.5273, 0.9516], ["H", "2a", 0.0508, 0.2204, 0.8792], ["H", "2a", 0.1221, 0.5367, 0.3372], ["H", "2a", 0.1388, 0.1017, 0.3554], ["H", "2a", 0.1494, 0.5229, 0.8233], ["H", "2a", 0.1497, 0.2551, 0.1806], ["H", "2a", 0.3054, 0.902, 0.8076], ["H", "2a", 0.3268, 0.8181, 0.0197], ["H", "2a", 0.3786, 0.1211, 0.1344], ["H", "2a", 0.4113, 0.432, 0.5297], ["H", "2a", 0.4145, 0.1543, 0.3307], ["H", "2a", 0.461, 0.0197, 0.8627], ["H", "2a", 0.4769, 0.2223, 0.5484], ["H", "2a", 0.4821, 0.3715, 0.7305], ["O", "2a", 0.0606, 0.9701, 0.5277], ["O", "2a", 0.2355, 0.5768, 0.2898], ["O", "2a", 0.2752, 0.7707, 0.6412], ["O", "2a", 0.325, 0.7608, 0.0813], ["O", "2a", 0.3374, 0.9462, 0.8712], ["N", "2a", 0.2807, 0.0817, 0.3087]]}}, "values": {"formation_energy_eV_per_atom": -0.535, "energy_above_hull_meV_per_atom": 114, "cohesive_energy_eV_per_atom": 4.39, "band_gap_eV": 5.38, "gap_is_direct": false, "least_direct_gap_eV": 5.39, "density_g_per_cm3": 1.59, "volume_Å3_per_atom": 7.21, "magnetic_order": "none", "covalent_groups_of_non_metals_per_formula_unit": {"C7H13NO4": 1, "H2O": 1}, "dimensions_of_bonding": 0, "is_polar": true, "nearest_neighbours_Å": {"H–O": 0.97, "H–N": 1.03, "C–H": 1.09, "C–O": 1.26}, "neighbours": {"C1 and C7": "2 H at 1.09 Å (105 to 107° apart) and 2 C at 1.51 to 1.52 Å (C–C–C 112 to 116°)", "C2 and C3": "1 H at 1.09 to 1.10 Å, 1 O at 1.41 to 1.43 Å and 2 C at 1.52 to 1.53 Å", "C4": "2 H at 1.09 Å (108° apart), 1 N at 1.50 Å and 1 C at 1.51 Å (N–C–C 110°)", "C5": "2 O at 1.26 and 1.27 Å (124° apart) and 1 C at 1.52 Å", "C6": "1 H at 1.09 Å, 1 N at 1.50 Å and 2 C at 1.52 and 1.53 Å", "H1, H2, H3, H6, H7, H10, H11, H14 and H15": "1 C at 1.09 to 1.10 Å", "H4 and H9": "1 O at 0.99 Å, facing 1 O at 1.66 to 1.68 Å (O–H···O 168 to 173°)", "H5": "1 N at 1.03 Å, facing 1 O at 2.11 Å (N–H···O 125°)", "H8 and H13": "1 O at 0.97 to 0.98 Å, facing 1 O at 1.86 to 1.90 Å (O–H···O 160 to 170°)", "H12": "1 N at 1.06 Å, facing 1 O at 1.67 Å (N–H···O 165°)", "O1 and O3": "1 C at 1.26 to 1.27 Å", "O2 and O4": "1 H at 0.99 Å and 1 C at 1.41 to 1.43 Å", "O5": "2 H at 0.97 and 0.98 Å (107° apart)", "N": "2 H at 1.03 and 1.06 Å (109° apart) and 2 C at 1.50 Å (C–N–C 113°)"}, "lowest_mixture_of_other_formulas": [{"formula": "H2O", "space_group": "R-3", "share_of_atoms": 0.429, "formation_energy_eV_per_atom": -1.067, "structure_is_from": "the Materials Project"}, {"formula": "NH3·H2O", "space_group": "Pbca", "share_of_atoms": 0.25, "formation_energy_eV_per_atom": -0.675}, {"formula": "C", "share_of_atoms": 0.232}, {"formula": "CH4", "space_group": "I-43m", "share_of_atoms": 0.089, "formation_energy_eV_per_atom": -0.258, "structure_is_from": "the Materials Project"}], "energy_above_that_mixture_meV_per_atom": 114}, "measured": ["Measured at 150 K: a = 5.170 Å, b = 7.333 Å, c = 11.179 Å and β = 90.26° (The Journal of organic chemistry, 2014; COD 4030114). The relaxed volume is 4.7% smaller. In the measured cell, the relaxed fractional coordinates put every atom but H within 0.10 Å of its measured place, and every H within 0.29 Å. A measured place of H is often rough, above all where it was found with X-rays, which hardly see H and put it too near the atom that it is bonded to."], "notes_on_the_results": {"notes": ["DFT reaches this structure both by itself and after a learned potential has taken the relaxation's first steps. No distortion of lower symmetry was looked for, except any that an order of spins or orbitals brings, so the crystal may be unstable against one.", "The strongest bonds, judged by their lengths, form separate C₇H₁₃O₄N and H₂O groups, and the shortest contact between those is H–O at 1.66 Å. That joins two of one kind of part, and not parts of different kinds. Between atoms other than H it is O–O at 2.63 Å.", "No moments survive from a start with parallel spins.", "The band gap is indirect, from a point near k = (0.12, 0, 0.07) to the zone-boundary point k = (0.5, 0, −0.5). The least direct gap lies at the zone-boundary point k = (0.5, 0, −0.5). Here k is in the reciprocal axes of the conventional cell."]}, "run_times": {"relaxation_and_ground_state": ["The learned potential PET-MAD, first guess at the structure, which DFT may not use (56 atoms): 38 s on 4 vCPUs (AMD EPYC).", "r²SCAN+rVV10 single point, 2 runs (56 atoms, 24 k-points, spin-polarised): 17 to 20 s each on 16 vCPUs (Intel Xeon).", "r²SCAN+rVV10 relaxation, 4 runs (56 atoms): from 10 s (18 k-points, 10 steps) to 45 s (24 k-points, 13 steps) on 16 vCPUs, summing to 90 s.", "r²SCAN+rVV10 single point with band energies, 3 runs (56 atoms, 24 k-points): from 13 s (bands at 17 k-points) to 27 s (bands at 40 k-points) on 16 vCPUs (Intel Xeon), summing to 67 s.", "Together these used 54 vCPU-minutes."]}}